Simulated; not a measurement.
{"formula": "Ni7PdSi8", "space_group": "P-1", "property": "surface energy and work function", "of": {"face": "(-1 1 1)", "termination": "NiPdSi2, with 2 Ni at 0.56 Å beneath it as cut"}, "method": {"name": "r²SCAN on a slab", "program": "dft", "known_error": "In our r²SCAN tests, work functions were 0.2 eV too low on average and up to 0.7 (37 faces of 16 crystals), and five elements' mean surface energies within 21% of measurement; compounds' are untested."}, "notes": ["The slab has no spin, so any moment that Ni would take up at the face is left out.", "The surface stress is rough: in our test on one face of a metal, it went from 0.8 to 1.9 N/m with the mesh and the thickness.", "The cut breaks 22.0 Ni–Si (2.30 to 2.47 Å), 4.4 Ni–Ni (2.66 to 2.72 Å), 4.4 Ni–Pd (2.74 Å), 4.4 Pd–Si (2.36 to 2.49 Å) and 4.4 Si–Si (2.62 to 2.66 Å) bonds per nm², for the two new faces together.", "The slab is bare and stoichiometric. A learned potential (PET-OMat) chose its cut and starting positions, from which r²SCAN relaxed it. A reconstruction may have been missed, and no other thickness was tried."], "values": {"surface_energy_J_per_m2": 1.65, "work_function_eV": 4.6, "tensile_surface_stress_averaged_over_directions_N_per_m": 1.7, "outer_atoms_move_out_from_slab_middle_A": {"Ni": -0.35, "Pd": -0.17, "Si": -0.19}}, "structure": {"cell": {"a": 7.653, "b": 7.67, "c": 8.481, "alpha": 114.39, "beta": 114.27, "gamma": 94.95}, "sites": [["Ni", "2i", 0.029, 0.3393, 0.3773], ["Ni", "2i", 0.1616, 0.9668, 0.6213], ["Ni", "2i", 0.2247, 0.9147, 0.1267], ["Ni", "2i", 0.2777, 0.5907, 0.8701], ["Ni", "2i", 0.3405, 0.5273, 0.3751], ["Ni", "2i", 0.4137, 0.2195, 0.1277], ["Ni", "2i", 0.4686, 0.1564, 0.6196], ["Pd", "2i", 0.0921, 0.2783, 0.8748], ["Si", "2i", 0.064, 0.6349, 0.382], ["Si", "2i", 0.1118, 0.1894, 0.1309], ["Si", "2i", 0.1414, 0.0673, 0.3821], ["Si", "2i", 0.2111, 0.622, 0.1345], ["Si", "2i", 0.3063, 0.8897, 0.8744], ["Si", "2i", 0.3629, 0.4448, 0.6257], ["Si", "2i", 0.4016, 0.3053, 0.8747], ["Si", "2i", 0.4418, 0.8598, 0.6236]], "relaxed_in": "r²SCAN", "starting_structure": "an ordered model of a disordered alloy, made by putting other elements into a structure from the Materials Project or the Crystallography Open Database and relaxing it with the learned potential PET-OMat", "slab": {"atoms": 96, "thickness_A": 13.0, "surface_cell": {"a": 8.78, "b": 10.36, "gamma": 90.0}}}, "ground_state": {"method": "r²SCAN", "program": "dft", "energy_above_hull_meV_per_atom": 21, "magnetic_order": "none"}, "notes_on_the_results": {"notes": ["Another cut of this face gives 1.67 J/m²."]}, "run_times": {"this_property": ["The learned potential PET-OMat, first guess at the structure, which DFT may not use (32 atoms): 12 s on 4 vCPUs (AMD EPYC).", "The learned potential PET-OMat, screening and relaxations of candidate slabs, 3 runs (at most 112 atoms): from 50 s (1 face) to 3.7 min (14 faces) on 16 vCPUs, summing to 5.4 min.", "r²SCAN relaxation in a fixed cell, 6 runs (cell with vacuum): from 81 s (64 atoms, 25 k-points, 5 steps) to 3.2 min (64 atoms, 25 k-points, 7 steps) on 16 vCPUs (AMD EPYC), summing to 14 min.", "r²SCAN single point, 9 runs: from 1.7 min to 4.7 min (both of those: 64 atoms, 56 k-points, cell with vacuum) on 16 vCPUs (AMD EPYC), summing to 24 min.", "Together these used 11 vCPU-hours.", "These runs were for 6 cuts of its faces together."]}}